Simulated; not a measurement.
{"formula": "CsBrF4", "space_group": "Immm", "property": "Raman spectrum", "method": {"name": "harmonic modes at Γ, from force constants, Born charges and Raman tensors by perturbation theory in r²SCAN, with Placzek's formula for a powder's areas at 532 nm and 300 K, off resonance", "program": "The DFT code, with our own scripts for the modes, their symmetries and their areas", "known_error": "In our tests on 40 insulators, half of 110 measured Raman lines were met within 1.4%, and nine in ten within 7%; the line of largest area was the one that is measured strongest in 8 of 10 crystals (whose spectra we took from memory), and no efficiency was set against a measured one."}, "notes": ["Strongest means of largest area. Widths aren't calculated, and a narrow line may stand taller.", "Only a few kinds of bond are examined in naming a mode's motion, so it may also stretch others.", "The remaining notes are on the crystal's structure and ground state.", "The gap of a halide in r²SCAN is typically 25 to 35% too narrow, by our tests."], "caution": "Some of these results are doubtful; see the notes after them.", "structure": {"cell": {"a": 5.538, "b": 6.924, "c": 12.302}, "sites": [["Cs", "4i", 0, 0, 0.2164], ["Br", "2b", 0, 0.5, 0.5], ["Br", "2d", 0.5, 0, 0.5], ["F", "4g", 0, 0.2247, 0], ["F", "4j", 0.5, 0, 0.3436], ["F", "8l", 0, 0.308, 0.3881]], "relaxed_in": "r²SCAN", "starting_structure": "a calculated one from the Materials Project"}, "values": {"lines_allowed_by_symmetry": 15, "strongest_line_cm-1": 509, "strongest_line_percent_of_area": 27, "strongest_line_efficiency_1e-9_per_cm_per_sr": 180, "total_efficiency_1e-9_per_cm_per_sr": 660, "lines": [{"frequency_cm-1": 41, "symmetry": "B3g", "area_percent_of_strongest": null, "kinetic_energy_and_motion": "F 60%, Cs 40%; turns BrF₄ groups"}, {"frequency_cm-1": 51, "symmetry": "B2g", "area_percent_of_strongest": 3, "kinetic_energy_and_motion": "Cs 94%"}, {"frequency_cm-1": 64, "symmetry": "B3g", "area_percent_of_strongest": "<1", "kinetic_energy_and_motion": "F 66%, Cs 34%; turns BrF₄ groups"}, {"frequency_cm-1": 66, "symmetry": "Ag", "area_percent_of_strongest": 2, "kinetic_energy_and_motion": "Cs 100%"}, {"frequency_cm-1": 68, "symmetry": "B1g", "area_percent_of_strongest": "<1", "kinetic_energy_and_motion": "F 100%; turns BrF₄ groups"}, {"frequency_cm-1": 84, "symmetry": "B2g", "area_percent_of_strongest": 77, "kinetic_energy_and_motion": "F 100%; turns BrF₄ groups"}, {"frequency_cm-1": 86, "symmetry": "B3g", "area_percent_of_strongest": "<1", "kinetic_energy_and_motion": "F 73%, Cs 27%; turns BrF₄ groups"}, {"frequency_cm-1": 103, "symmetry": "B2g", "area_percent_of_strongest": 14, "kinetic_energy_and_motion": "F 94%; turns BrF₄ groups"}, {"frequency_cm-1": 123, "symmetry": "B1g", "area_percent_of_strongest": 55, "kinetic_energy_and_motion": "F 100%; turns BrF₄ groups"}, {"frequency_cm-1": 229, "symmetry": "Ag", "area_percent_of_strongest": 8, "kinetic_energy_and_motion": "F 100%; bends BrF₄ groups"}, {"frequency_cm-1": 237, "symmetry": "B3g", "area_percent_of_strongest": 15, "kinetic_energy_and_motion": "F 100%; bends BrF₄ groups"}, {"frequency_cm-1": 424, "symmetry": "Ag", "area_percent_of_strongest": 34, "kinetic_energy_and_motion": "F 100%; stretches Br–F antisymmetrically"}, {"frequency_cm-1": 425, "symmetry": "B3g", "area_percent_of_strongest": 41, "kinetic_energy_and_motion": "F 100%; stretches Br–F antisymmetrically"}, {"frequency_cm-1": 509, "symmetry": "Ag", "area_percent_of_strongest": 100, "kinetic_energy_and_motion": "F 100%; stretches Br–F symmetrically"}, {"frequency_cm-1": 513, "symmetry": "Ag", "area_percent_of_strongest": 24, "kinetic_energy_and_motion": "F 100%; stretches Br–F symmetrically"}], "optical_modes_by_where_symmetry_allows_them": {"Raman": "5Ag + 2B1g + 3B2g + 5B3g", "infrared": "6B1u + 6B2u + 5B3u", "neither Raman nor infrared": "Au"}, "mean_electronic_permittivity": 2.45}, "ground_state": {"method": "r²SCAN", "program": "dft", "energy_above_hull_meV_per_atom": 0, "magnetic_order": "none"}, "notes_on_the_results": {"notes": ["Its lines under 50 cm⁻¹ aren't counted among the strongest, in the shares or in the efficiencies. They lie close to the laser's own line, and their areas go nearly as the inverse square of an unsure frequency. As calculated, and in percent of the strongest line above 50 cm⁻¹, the area is 1 at 41 cm⁻¹.", "The line at 84 cm⁻¹ is 77% as strong as the strongest, so the calculation's error could make them change places.", "In the vibration at 509 cm⁻¹, with the largest move of an atom taken as 0.1 Å, the first-order changes of length include +0.03 to +0.10 Å for Br–F (1.91 to 1.92 Å long) and −0.05 to 0.00 Å for Cs–F (3.00 to 3.54 Å long, and changing most at 3.08).", "For the three strongest lines above 50 cm⁻¹, the sites with at least 15% of the kinetic energy are: F1 (52%) and F2 (37%) in the Ag line at 509 cm⁻¹; F3 (85%) and F2 (15%) in the B2g line at 84 cm⁻¹; F1 (75%) and F3 (25%) in the B1g line at 123 cm⁻¹. An element's sites are numbered in the structure's order.", "A separate calculation of its harmonic spectrum, by frozen waves, found no imaginary mode at its own wavevectors."]}, "run_times": {"this_property": ["r²SCAN DFPT Γ-point phonons, permittivity and Born charges with their ground state (12 atoms, 48 k-points, further k-points of its own for the field's response): 31 s on 16 vCPUs (Intel Xeon).", "r²SCAN DFPT Raman tensors and χ⁽²⁾ with their ground state (12 atoms, 3×3×3 k-mesh, 4×4×4 k-mesh for the density and further k-points of its own for the field's response): 40 s on 16 vCPUs (Intel Xeon).", "Together these used 19 vCPU-minutes."]}}